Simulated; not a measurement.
{"formula": "NaBiCu2F8", "space_group": "I422", "property": "relaxed structure and formation energy", "method": {"name": "r²SCAN+U (U = 3 eV on Cu)", "program": "dft", "known_error": "On oxides, oxysalts and halides of mono- and divalent Cu in our tests, each left out of the fit of its elements' energies, it missed measured formation enthalpies by 0.02 eV per atom on average. Its competing phases and elements may have used any of our builds. Put on one zero, their energies agreed within 0.13 meV per atom in nine of ten, but about one magnetic run in fifty ended in another state."}, "notes": ["A learned potential took the relaxation's first steps, and DFT finished it. No distortion of lower symmetry was looked for, except any that an order of spins or orbitals brings, so the crystal may be unstable against one.", "The values with spin–orbit coupling rest on a further run, with no atom moved and the spins started along c. All the others leave it out. In our tests on four compounds of Pb, formation energies lay 0.12 eV per atom below measured enthalpies on average without the coupling, and 0.03 below with it.", "The hull is built from a list of measured and predicted phases of these elements, in the same method. Most of those were relaxed by a learned potential and then loosely by DFT, which in a few left the potential's cell as it was.", "The energies of the metals with a U, and of O₂, F₂ and Cl₂, each have a shift that is fitted to measured formation enthalpies.", "Through its 8 F, Na shares edges with 4 Bi, and corners with 8 Cu. Through its 8 F, Bi shares edges with 4 Na, and corners with 8 Cu. Through its 4 F, Cu shares corners with 4 Na and 4 Bi.", "The formation energy is relative to bcc Na, rhombohedral Bi, Cu's fitted energy and F₂'s fitted energy.", "Our list of phases has no other structure of this formula, so none was compared.", "Its gap is called direct or indirect in the zone of the magnetic cell, which is twice as large as the crystal's primitive cell and folds its bands.", "In our tests on five chlorides and bromides, the gap in r²SCAN with a U was up to 1.5 eV too narrow. We have tested no fluoride, whose gap may be several eV too narrow.", "r²SCAN+U can choose the wrong magnetic order, or give one to a crystal that really has none.", "Where Cu is beyond divalent, the gap and the moments can be false: r²SCAN with a U gave both to LaCuO₃, whose films are paramagnetic metals (Wang et al., arXiv:2504.07369, 2025)."], "caution": "Some of these results are doubtful; see the notes after them.", "values": {"formation_energy_eV_per_atom": -2.336, "energy_above_hull_meV_per_atom": 0, "band_gap_eV": 3.18, "gap_is_direct": false, "least_direct_gap_eV": 3.29, "density_g_per_cm3": 5.53, "volume_Å3_per_atom": 12.78, "magnetic_order": "antiferromagnetic", "kind_of_order_is_decided_in_this_method": true, "net_moment_μB_per_formula_unit": 0.0, "formation_energy_with_spin_orbit_eV_per_atom": -2.284, "band_gap_with_spin_orbit_eV": 3.08, "dimensions_of_bonding": 3, "is_polar": false, "nearest_neighbours_Å": {"Cu–F": 1.9, "Bi–F": 2.35, "Na–F": 2.4}, "neighbours": {"Na": "8 F at 2.40 Å", "Bi": "8 F at 2.35 Å", "Cu": "4 F at 1.90 Å [CuF₄ square]", "F": "1 Cu at 1.90 Å, 1 Bi at 2.35 Å and 1 Na at 2.40 Å"}, "shortest_distances_of_other_pairs_Å": {"Na–Cu": 3.76, "Bi–Cu": 3.76, "Na–Bi": 3.83, "Cu–Cu": 3.83}, "lowest_mixture_of_other_formulas": [{"formula": "CuF2", "space_group": "P2_1/c", "share_of_atoms": 0.5, "formation_energy_eV_per_atom": -1.878, "structure_is_from": "the Materials Project"}, {"formula": "NaBiF4", "space_group": "P3", "share_of_atoms": 0.5, "formation_energy_eV_per_atom": -2.777, "structure_is_from": "our own calculations"}], "energy_above_that_mixture_meV_per_atom": -8}, "structure": {"cell": {"a": 5.421, "c": 10.439}, "sites": [["Na", "2a", 0, 0, 0], ["Bi", "2b", 0, 0, 0.5], ["Cu", "4d", 0, 0.5, 0.25], ["F", "16k", 0.1753, 0.3174, 0.6242]], "relaxed_in": "r²SCAN+U (U = 3 eV on Cu)", "before_relaxation": {"source": "a calculated one, made by putting other elements into a structure from the Materials Project or the Crystallography Open Database and relaxing it with the learned potential PET-OMat", "space_group": "I422", "cell": {"a": 5.547, "c": 10.535}, "sites": [["Na", "2a", 0, 0, 0], ["Bi", "2b", 0, 0, 0.5], ["Cu", "4d", 0, 0.5, 0.25], ["F", "16k", 0.1688, 0.3173, 0.6231]]}}, "notes_on_the_results": {"notes": ["The relaxed crystal is itself among the listed phases, one from our own calculations.", "Occupations of the d shells' natural orbitals, out of 1 for each spin, with U = 3 eV on Cu: Cu, majority 1.00 × 2, 0.99 × 3 and minority 1.00 × 2, 0.99, 0.98, 0.23.", "The electrons with a U may settle in several states, and this is the lowest that a search found in this cell."]}, "run_times": {"relaxation_and_ground_state": ["r²SCAN+U single point, 16 runs: from 8 s (12 atoms, 36 k-points, light settings) to 48 s (12 atoms, 256 k-points, spin-polarised) on 4 vCPUs (Intel Xeon), summing to 6.3 min.", "r²SCAN+U single point (24 atoms, 128 k-points, spin-polarised): 37 s on 16 vCPUs (Intel Xeon).", "r²SCAN+U search for the lowest filling of the orbitals, 2 runs (spin-polarised, light settings): 17 s (24 atoms, 8 k-points) and 68 s (12 atoms, 16 k-points) on 4 vCPUs (Intel Xeon).", "r²SCAN+U relaxation (12 atoms, 75 k-points, spin-polarised, 6 steps): 42 s on 4 vCPUs (Intel Xeon).", "r²SCAN+U single point with band energies, 3 runs (24 atoms, spin-polarised): from 18 s (128 k-points, bands at 43 k-points) to 37 s (128 k-points, bands at 25 k-points) on 16 vCPUs, summing to 78 s.", "r²SCAN+U+SOC single point with band energies (24 atoms, 18 k-points, bands at 14 k-points): 43 s on 16 vCPUs (Intel Xeon).", "Together these used 76 vCPU-minutes."]}}